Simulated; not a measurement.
{"formula": "K5O2Cl", "space_group": "I4/mcm", "property": "orbital make-up of the electronic states", "method": {"name": "r²SCAN, with Löwdin's projections of the states", "program": "our DFT code", "known_error": "In our tests on 61 crystals, our DFT code and VASP agreed within 0.05 eV on a centre and 1 point on a share nine times in ten, but another choice of orbitals often changes a share by 10 to 60% of itself, and typically moves a centre by 0.1 eV, or by 0.3 for an early metal's d and 0.7 for a metal's p."}, "notes": ["Our DFT code projects the states on free atoms' orbitals, made orthogonal by Löwdin's method, and our own script averages over energy, so counts and shares are approximate.", "A shell's centre is the mean energy of the middle 80% of its filled states, over all its element's atoms, and its marks are the means around their 10% and 90% points. Its count includes its share of the bonds, so a formally empty shell has one too.", "What a shell has below the lowest energy that is counted, as in the 2s bands of N, O and F, is left out, so its count can be short.", "Energies are from the valence-band top, and states are counted down to −12 eV, or −17 for K 3p. A shell may have gaps between its marks, so its centre is a mean and needn't be a level. Weight in a distant band can pull a mark far out, and the centre too.", "The shares of the highest filled and the lowest empty state are means over any states that are degenerate with them. Those within 0.3 eV can differ, since a flatter band nearby can outweigh that state.", "The remaining notes are on the crystal's structure and ground state.", "The gap in r²SCAN is typically 20 to 30% too narrow, by our tests."], "caution": "Some of these results are doubtful; see the notes after them.", "values": {"filled_shells": {"K 3p": {"electrons_per_atom": 6.0, "centre_eV": -13.78, "lower_mark_eV": -14.3, "upper_mark_eV": -13.4}, "O 2p": {"electrons_per_atom": 5.4, "centre_eV": -0.39, "lower_mark_eV": -0.6, "upper_mark_eV": -0.1}, "Cl 3p": {"electrons_per_atom": 5.8, "centre_eV": -4.27, "lower_mark_eV": -4.3, "upper_mark_eV": -4.2}}, "shares_within_0.3_eV_of_the_valence_band_top_percent": {"O 2p": 93, "the rest": 7}, "shares_within_0.3_eV_of_the_conduction_band_bottom_percent": {"O 2p": 4, "Cl 3p": 1, "the rest": 95}, "shares_of_the_highest_filled_state_percent": {"O 2p": 94, "the rest": 6}, "shares_of_the_lowest_empty_state_percent": {"the rest": 100}}, "structure": {"cell": {"a": 7.518, "c": 13.448}, "sites": [["K", "4c", 0, 0, 0], ["K", "16l", 0.1444, 0.6444, 0.1125], ["O", "8h", 0.337, 0.837, 0], ["Cl", "4a", 0, 0, 0.25]], "relaxed_in": "r²SCAN", "starting_structure": "a calculated one from the Open Quantum Materials Database"}, "ground_state": {"method": "r²SCAN", "program": "our DFT code", "energy_above_hull_meV_per_atom": 35, "magnetic_order": "none"}, "notes_on_the_results": {"notes": ["The highest energy at which K 3p holds most of the states is −13.24 eV, and the next band begins 8.85 eV above that.", "The rest of the states lies in shells that aren't named, such as most elements' outer s, or in no orbital, as between the atoms. At the conduction-band bottom it is so large that the named shells are a poor description. Most metals' empty p shells aren't projected on, so their neighbours' counts and shares take in part of that weight."]}, "run_times": {"this_property": ["Our DFT code, r²SCAN single point with density of states (16 atoms, 4×4×4 k-mesh, 9×9×9 k-mesh for the density of states): 22 s on 16 vCPUs (Intel Xeon)."]}}